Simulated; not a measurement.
{"formula": "Co2Ir", "space_group": "C2/m", "property": "magnetic ground state among collinear orders", "method": {"name": "r²SCAN", "program": "dft", "known_error": "On metals of V to Ni other than oxides and halides in our tests, it told rightly whether a magnet has a net moment or is an antiferromagnet in 82 of 96, made strong magnets' net moments 14% too large on average, and gave moments to 13 of 22 that have no magnetic order. Its competing phases and elements may have used one too. Put on one zero, their energies agreed within 0.13 meV per atom in nine of ten, but about one magnetic run in fifty ended in another state."}, "notes": ["The moments are spins alone, and a site's is that within a sphere whose radius is about 0.4 of its atom's shortest bond.", "A label such as Co1 counts that element's sites, in the structure's order.", "The values with spin–orbit coupling rest on a further run, with no atom moved and the spins started along c. All the others leave it out.", "Moments that are too large can reverse the polarisation's sign, as they do in iron.", "r²SCAN puts the magnetic metals Cr, Fe and Co too low in energy beside many of their compounds, so one that has been made can seem unstable, most of all where that element is among its competing phases.", "In our tests r²SCAN made most magnetic metals' net moments too large, a few by over half. A weak moment can be several times too large, and even a large one may not be real."], "caution": "Some of these results are doubtful; see the notes after them.", "values": {"magnetic_order": "ferromagnetic", "kind_of_order_is_decided_in_this_method": true, "net_moment_μB_per_formula_unit": 4.44, "magnetisation_T": 1.42, "site_moments_μB": {"Co1": 2.06, "Co2": 2.07, "Ir": 0.57}, "spin_polarisation_at_fermi_level_percent": -52, "with_spin_orbit": {"sizes_of_spin_moments_μB": {"Co": 2.06, "Ir": 0.57}, "net_spin_moment_μB_per_formula_unit": 4.45}, "without_it_on_the_same_k_points": {"sizes_of_spin_moments_μB": {"Co": 2.08, "Ir": 0.59}, "net_spin_moment_μB_per_formula_unit": 4.5}, "list_of_orders": [{"order": "parallel spins", "energy_meV_per_magnetic_atom": 0}, {"order": "spins opposed in none of the Co1–Co2 pairs at 2.45 Å, none at 2.47 Å, none of the Co2–Co2 pairs at 2.56 Å and all of the Co1–Co1 pairs at 2.93 Å", "energy_meV_per_magnetic_atom": 43}, {"order": "spins opposed in none of the Co1–Co2 pairs at 2.45 Å, none at 2.47 Å, all of the Co2–Co2 pairs at 2.56 Å and none of the Co1–Co1 pairs at 2.93 Å", "energy_meV_per_magnetic_atom": 79}, {"order": "spins opposed in all of the Co1–Co2 pairs at 2.45 Å, none at 2.47 Å, none of the Co2–Co2 pairs at 2.56 Å and all of the Co1–Co1 pairs at 2.93 Å", "energy_meV_per_magnetic_atom": 222}]}, "structure": {"cell": {"a": 9.321, "b": 2.661, "c": 6.126, "beta": 106.24}, "sites": [["Co", "4i", 0.0285, 0, 0.2765], ["Co", "4i", 0.3602, 0, 0.9695], ["Ir", "4i", 0.3154, 0, 0.3668]], "relaxed_in": "r²SCAN", "starting_structure": "a calculated one from the Alexandria database"}, "ground_state": {"method": "r²SCAN", "program": "dft", "energy_above_hull_meV_per_atom": 19}, "notes_on_the_results": {"notes": ["By their coarse meshes of k-points, the list's energies can be several meV off.", "The polarisation is averaged over about 0.1 eV, and is negative since it favours the minority spin.", "This is the lowest state found from 27 collinear starts. The list's distances and energies, per Co, are from rougher runs with fewer k-points, on the structure relaxed from parallel spins. With the two compared states relaxed and with the full k-points, the best other state lies 27 meV per Co higher. The list leaves out further states, from +97 up."]}}